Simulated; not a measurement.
{"formula": "Sr3O(CO4)", "space_group": "I4/mcm", "property": "point defect", "of": {"defect": "Y on Sr's site", "site": ["Sr", "8h", 0.1814, 0.6814, 0]}, "method": {"name": "DD-RSH-CAM supercell at one k-point, with the atoms held where r²SCAN left them after a search in PBEsol, and corrected for its size", "program": "VASP 6.6.1, with our DFT code for the band gap and the permittivities, and pydefect 0.10.1 for the correction", "known_error": "Seventeen donors' levels were 0.19 eV from measured ones on average, but the six deeper than 0.1 eV were 0.4 off and the worst 1.7."}, "notes": ["Charges from +1 to −1 were calculated, in a supercell of 72 atoms whose images lie 9.6 Å apart. There, at one mean-value k-point, away from Γ, VASP relaxed twelve defect structures with PBEsol, and then, with r²SCAN, the best at each charge that the defect held. A relaxation stops, often at its first step in the second functional, once it is predicted to gain under 4 meV more in the first or 8 meV in the second, and that gain is counted. One that runs out of steps may have up to 50 meV left. The size correction (after Kumagai and Oba) uses a static permittivity of 13.6 to 17.1 by axis. Of two sites it is on the one that is lowest at a charge of +1, by 0.22 eV in PBEsol. Its other charges were started only there, and on another site its levels may differ.", "Only the nearest neighbours are listed, so longer bonds may be left out.", "The remaining notes are on the crystal's structure and ground state.", "The gap in r²SCAN is typically 20 to 30% too narrow, by our tests."], "caution": "Some of these results are doubtful; see the notes after them.", "structure": {"cell": {"a": 6.816, "c": 10.023}, "sites": [["Sr", "4a", 0, 0, 0.25], ["Sr", "8h", 0.1814, 0.6814, 0], ["C", "4b", 0, 0.5, 0.25], ["O", "4c", 0, 0, 0], ["O", "16l", 0.1182, 0.6182, 0.3328]], "relaxed_in": "r²SCAN", "starting_structure": "a guess, made by putting other elements into a known structure and scaling its cell"}, "values": {"host_band_gap_eV": 8.37, "stable_charges": [1, 0, -1], "transition_levels": [{"charges": "+1/0", "above_valence_band_eV": 6.68, "below_conduction_band_eV": 1.69}, {"charges": "0/-1", "above_valence_band_eV": 7.61, "below_conduction_band_eV": 0.76}]}, "ground_state": {"method": "r²SCAN", "program": "our DFT code", "energy_above_hull_meV_per_atom": 71, "magnetic_order": "none"}, "notes_on_the_results": {"notes": ["VASP then ran DD-RSH-CAM on three of the defect's structures and on the perfect cell, with the atoms held. Those are the states that were stable in r²SCAN or might become so, and the hybrid hasn't tested any other charge. The valence-band top is the perfect cell's highest level, moved by r²SCAN's step from its k-point to the true top, and the gap of 8.4 eV is DD-RSH-CAM's by our DFT code. DD-RSH-CAM's share of exact exchange falls from 100% at short range to 30% at long range, which is the inverse of the crystal's electronic permittivity, and is half way between at 0.3 Å.", "As the Fermi level rises through the gap, the defect's charge goes from +1 to 0, then −1. (+1/0) lies 6.68 eV above the valence-band top and 1.69 eV below the conduction-band bottom. (0/−1) lies 7.61 eV above the valence-band top and 0.76 eV below the conduction-band bottom.", "Counting from the valence-band top, the study from r²SCAN's energies, in HSE06's gap of 6.6 eV, has (+1/0) at 5.38 eV; (0/−1) at 6.21 eV. That puts (+1/0) 1.20 eV and (0/−1) 0.37 eV below HSE06's conduction-band bottom.", "At a charge of +1, it has 8 O at 2.35 to 2.48 Å, where Sr had 8 O at 2.50 to 2.68 Å. At a charge of 0, with one unpaired electron and 84% of the atoms' spin on one Y, it has 8 O at 2.35 to 2.64 Å, where Sr had 8 O at 2.50 to 2.68 Å. At a charge of −1, it has 8 O at 2.35 to 2.72 Å, where Sr had 8 O at 2.50 to 2.68 Å.", "In the study in r²SCAN, the last electron at a charge of −1 is bound hardly more deeply, if at all, than one that traps itself in the perfect crystal, which gains 0.38 eV with its self-interaction avoided. So it may belong or pass to the host, and that charge may not be stable. In our tests on nine oxides of Zn, Cd or main-group metals, DD-RSH-CAM's gap was always wider than the measured one, by 0.7 eV on average. So this gap may be too wide, and levels may lie nearer one edge or both than is given."]}, "run_times": {"this_property": ["Our DFT code, r²SCAN DFPT permittivity and Born charges with their ground state (18 atoms, 75 k-points, further k-points of its own for the field's response): 9 s on 16 vCPUs (Intel Xeon).", "Our DFT code, RPA@r²SCAN dielectric matrix at one q-point with its ground state (18 atoms, 4 k-points, 971 empty bands, 150 eV screening cutoff): 32 s on 16 vCPUs (Intel Xeon).", "Our DFT code, DD-RSH-CAM single point (18 atoms, 3×3×3 k-mesh): 23 s on 16 vCPUs (Intel Xeon).", "Our DFT code, DD-RSH-CAM's screened stand-in single point with band energies (18 atoms, 3×3×3 k-mesh, bands at 2 k-points): 47 s on 16 vCPUs (Intel Xeon).", "Our DFT code, r²SCAN single point (18 atoms, 75 k-points): 6 s on 4 vCPUs (Intel Xeon).", "Our DFT code, HSE06 single point with band energies (18 atoms, 3×3×3 k-mesh, bands at 2 k-points): 27 s on 16 vCPUs (AMD EPYC).", "Our DFT code, r²SCAN single point with band energies (18 atoms, 75 k-points, bands at 4 k-points): 13 s on 4 vCPUs (Intel Xeon).", "Our DFT code, r²SCAN DFPT Γ-point phonons, permittivity and Born charges with their ground state (18 atoms, 75 k-points, further k-points of its own for the field's response): 41 s on 16 vCPUs (Intel Xeon).", "pydefect, finite-size charge corrections, 13 runs: 1 to 3 s each on 4 vCPUs (AMD EPYC), summing to 32 s.", "Its runs, timed or not, include those on the perfect crystal, and the semilocal search for the defect's structures."]}}